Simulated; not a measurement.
{"formula": "Cs3BiSe3", "space_group": "P2_13", "property": "infrared spectrum", "method": {"name": "r²SCAN+rVV10, from the harmonic vibrations at Γ and the Born charges, with the response to a field in r²SCAN", "program": "dft", "known_error": "In our tests of r²SCAN on 200 measured infrared and Raman lines of 41 crystals, half of the frequencies were within 1.6% and nine in ten within 7%, soft ones worst, but no intensity was compared with a measurement."}, "notes": ["By symmetry, the optical modes are 7A + 7E, seen in Raman spectra alone; and 20T, seen in both Raman and infrared spectra.", "Only a few kinds of bond are examined in naming a mode's motion, so it may also stretch others.", "The lines are at their harmonic, transverse frequencies. Stability away from Γ wasn't calculated. Intensities are areas, averaged over directions and for a mole of the formula as it's written. A relative one has the largest as 100, and is null where symmetry forbids the line. Only the main shares of the kinetic energy are given.", "The values leave out spin–orbit coupling.", "The remaining notes are on the crystal's structure and ground state.", "Without spin–orbit coupling, the gap in r²SCAN+rVV10 of a compound of Pb, Bi or Po can be far wider than the real one, as it is in PbTe and Bi₂Te₃.", "With spin–orbit coupling a gap in r²SCAN+rVV10 is usually too narrow, so it needn't be nearer the real one than the gap without."], "caution": "The crystal's structure or ground state is in some doubt; see the notes after the results.", "values": {"infrared_active_lines": 20, "strongest_line_cm-1": 175, "its_intensity_km_per_mol": 226, "total_intensity_km_per_mol": 595, "highest_polar_longitudinal_frequency_cm-1": 198, "lines": [{"frequency_cm-1": 20, "symmetry": "E", "relative_intensity": null, "raman_active": true, "kinetic_energy": "Bi 44%, Se 29%, Cs 27%", "motion": "shifts BiSe₃ groups"}, {"frequency_cm-1": 28, "symmetry": "A", "relative_intensity": null, "raman_active": true, "kinetic_energy": "Cs 58%, Se 27%"}, {"frequency_cm-1": 29, "symmetry": "T", "relative_intensity": 0, "raman_active": true, "kinetic_energy": "Bi 39%, Cs 33%, Se 28%", "motion": "shifts BiSe₃ groups"}, {"frequency_cm-1": 30, "symmetry": "T", "relative_intensity": 2, "raman_active": true, "kinetic_energy": "Cs 53%, Se 30%, Bi 18%"}, {"frequency_cm-1": 33, "symmetry": "T", "relative_intensity": 1, "raman_active": true, "kinetic_energy": "Bi 44%, Cs 29%, Se 27%"}, {"frequency_cm-1": 36, "symmetry": "A", "relative_intensity": null, "raman_active": true, "kinetic_energy": "Cs 42%, Se 34%, Bi 23%"}, {"frequency_cm-1": 36, "symmetry": "E", "relative_intensity": null, "raman_active": true, "kinetic_energy": "Cs 84%, Se 15%"}, {"frequency_cm-1": 41, "symmetry": "T", "relative_intensity": 0, "raman_active": true, "kinetic_energy": "Cs 84%"}, {"frequency_cm-1": 45, "symmetry": "T", "relative_intensity": 5, "raman_active": true, "kinetic_energy": "Cs 87%"}, {"frequency_cm-1": 45, "symmetry": "E", "relative_intensity": null, "raman_active": true, "kinetic_energy": "Cs 76%"}, {"frequency_cm-1": 47, "symmetry": "T", "relative_intensity": 0, "raman_active": true, "kinetic_energy": "Cs 74%"}, {"frequency_cm-1": 47, "symmetry": "A", "relative_intensity": null, "raman_active": true, "kinetic_energy": "Cs 89%"}, {"frequency_cm-1": 51, "symmetry": "T", "relative_intensity": 13, "raman_active": true, "kinetic_energy": "Cs 76%"}, {"frequency_cm-1": 57, "symmetry": "T", "relative_intensity": 3, "raman_active": true, "kinetic_energy": "Cs 75%"}, {"frequency_cm-1": 60, "symmetry": "T", "relative_intensity": 4, "raman_active": true, "kinetic_energy": "Cs 78%, Se 16%"}, {"frequency_cm-1": 67, "symmetry": "E", "relative_intensity": null, "raman_active": true, "kinetic_energy": "Cs 60%, Se 34%"}, {"frequency_cm-1": 68, "symmetry": "T", "relative_intensity": 0, "raman_active": true, "kinetic_energy": "Cs 93%"}, {"frequency_cm-1": 74, "symmetry": "A", "relative_intensity": null, "raman_active": true, "kinetic_energy": "Cs 72%, Bi 20%"}, {"frequency_cm-1": 76, "symmetry": "T", "relative_intensity": 2, "raman_active": true, "kinetic_energy": "Se 46%, Cs 44%"}, {"frequency_cm-1": 81, "symmetry": "T", "relative_intensity": 30, "raman_active": true, "kinetic_energy": "Se 80%, Cs 18%"}, {"frequency_cm-1": 81, "symmetry": "E", "relative_intensity": null, "raman_active": true, "kinetic_energy": "Se 60%, Cs 39%"}, {"frequency_cm-1": 85, "symmetry": "T", "relative_intensity": 2, "raman_active": true, "kinetic_energy": "Se 50%, Cs 49%"}, {"frequency_cm-1": 88, "symmetry": "T", "relative_intensity": 1, "raman_active": true, "kinetic_energy": "Se 68%, Cs 23%"}, {"frequency_cm-1": 94, "symmetry": "A", "relative_intensity": null, "raman_active": true, "kinetic_energy": "Se 69%, Cs 24%", "motion": "turns BiSe₃ groups"}, {"frequency_cm-1": 112, "symmetry": "E", "relative_intensity": null, "raman_active": true, "kinetic_energy": "Se 85%", "motion": "bends BiSe₃ groups"}, {"frequency_cm-1": 113, "symmetry": "T", "relative_intensity": 51, "raman_active": true, "kinetic_energy": "Se 81%, Cs 16%", "motion": "bends BiSe₃ groups"}, {"frequency_cm-1": 114, "symmetry": "A", "relative_intensity": null, "raman_active": true, "kinetic_energy": "Se 78%", "motion": "bends BiSe₃ groups"}, {"frequency_cm-1": 114, "symmetry": "T", "relative_intensity": 0, "raman_active": true, "kinetic_energy": "Se 86%", "motion": "bends BiSe₃ groups"}, {"frequency_cm-1": 115, "symmetry": "T", "relative_intensity": 3, "raman_active": true, "kinetic_energy": "Se 84%", "motion": "bends BiSe₃ groups"}, {"frequency_cm-1": 174, "symmetry": "E", "relative_intensity": null, "raman_active": true, "kinetic_energy": "Se 67%, Bi 33%", "motion": "stretches Bi–Se antisymmetrically"}, {"frequency_cm-1": 175, "symmetry": "T", "relative_intensity": 100, "raman_active": true, "kinetic_energy": "Se 69%, Bi 31%", "motion": "stretches Bi–Se antisymmetrically"}, {"frequency_cm-1": 179, "symmetry": "T", "relative_intensity": 42, "raman_active": true, "kinetic_energy": "Se 67%, Bi 32%", "motion": "stretches Bi–Se antisymmetrically"}, {"frequency_cm-1": 193, "symmetry": "A", "relative_intensity": null, "raman_active": true, "kinetic_energy": "Se 80%, Bi 20%", "motion": "stretches Bi–Se symmetrically"}, {"frequency_cm-1": 197, "symmetry": "T", "relative_intensity": 2, "raman_active": true, "kinetic_energy": "Se 80%, Bi 20%", "motion": "stretches Bi–Se symmetrically"}]}, "structure": {"cell": {"a": 10.538}, "sites": [["Cs", "4a", 0.0674, 0.0674, 0.0674], ["Cs", "4a", 0.3126, 0.3126, 0.3126], ["Cs", "4a", 0.8239, 0.8239, 0.8239], ["Bi", "4a", 0.5322, 0.5322, 0.5322], ["Se", "12b", 0.0028, 0.2077, 0.3915]], "relaxed_in": "r²SCAN+rVV10", "starting_structure": "a calculated one from the Materials Project"}, "ground_state": {"method": "r²SCAN+rVV10", "program": "dft", "energy_above_hull_meV_per_atom": 0, "magnetic_order": "none"}, "notes_on_the_results": {"notes": ["The Born charges, as means over directions and each element's atoms, are 1.24 for Cs, 1.81 for Bi and −1.85 for Se. A line's dipole needn't follow from the mean Born charges, since their principal values run from 0.72 to 1.50 for Cs, from 0.76 to 2.34 for Bi and from −2.81 to −1.35 for Se. A flat surface's strongest phonon polariton, at which the permittivity is −1, lies at 188 cm⁻¹.", "The remaining notes are on the crystal's structure and ground state.", "The ground state's band edges weren't searched for again with spin–orbit coupling, so its gap with that may be too wide."]}, "run_times": {"this_property": ["r²SCAN+rVV10 finite-difference Γ-point phonons with their ground state (28 atoms, 3×3×3 k-mesh): 7.7 min on 16 vCPUs (Intel Xeon).", "r²SCAN DFPT permittivity and Born charges with their ground state (28 atoms, 3×3×3 k-mesh, further k-points of its own for the field's response): 32 s on 16 vCPUs (AMD EPYC).", "Together these used 2.2 vCPU-hours."]}}